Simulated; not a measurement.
{"formula": "Cs4RbK3Br8", "space_group": "R-3m", "property": "band gap", "method": {"name": "HSE06, without phonons or spin–orbit coupling, but for the values that name the coupling", "program": "dft"}, "notes": ["Whether the gap is direct is left open, since the calculated cell is nearly 4 copies of a smaller one, whose bands it folds together.", "The change that spin–orbit coupling makes to the gap is from HSE06 made self-consistent with it."], "values": {"band_gap_eV": 5.53, "gap_type": null, "least_direct_gap_eV": null, "band_gap_with_spin_orbit_eV": 5.36}, "structure": {"cell": {"a": 9.718, "c": 24.268}, "sites": [["Cs", "3a", 0, 0, 0], ["Cs", "9e", 0.5, 0, 0], ["Rb", "3b", 0, 0, 0.5], ["K", "9d", 0.5, 0, 0.5], ["Br", "6c", 0, 0, 0.2408], ["Br", "18h", 0.1637, 0.8363, 0.0915]], "relaxed_in": "r²SCAN+rVV10", "starting_structure": "a calculated one from the Alexandria database"}, "ground_state": {"method": "r²SCAN+rVV10", "program": "dft", "energy_above_hull_meV_per_atom": 31, "band_gap_eV": 4.85, "magnetic_order": "none"}, "notes_on_the_results": {"on_the_method": {"known_error": "In our tests on ten ionic halides to which it gave 4 to 6 eV, HSE06 was 1.1 to 2.6 eV narrower than the measured band gap."}}, "run_times": {"this_property": ["HSE06 single point (16 atoms, 2×2×2 k-mesh): 5 s on 16 vCPUs (AMD EPYC).", "r²SCAN+SOC single point with band energies (16 atoms, 2×2×2 k-mesh, with a search for the band edges over many further k-points): 7 s on 16 vCPUs (AMD EPYC).", "HSE06 single point with band energies (16 atoms, 9 k-points, bands at 3 k-points): 23 s on 16 vCPUs (Intel Xeon).", "HSE06+SOC single point (16 atoms, 9 k-points): 51 s on 16 vCPUs (AMD EPYC).", "r²SCAN single point, 2 runs (16 atoms): 9 s (16 k-points) and 23 s (4×4×4 k-mesh) on 4 vCPUs (Intel Xeon).", "r²SCAN single point with band energies (16 atoms, 16 k-points, bands at 26 k-points): 7 s on 16 vCPUs (AMD EPYC).", "r²SCAN single point with band energies (16 atoms, 16 k-points, bands at 4 k-points): 6 s on 4 vCPUs (AMD EPYC).", "Together these used 27 vCPU-minutes."]}}